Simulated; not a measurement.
{"formula": "As2Se3", "space_group": "R-3m", "property": "electric field gradients and quadrupole couplings", "method": {"name": "r²SCAN+rVV10", "program": "dft", "known_error": "In our tests on 74 crystals, 83 quadrupole couplings of various elements lay typically 10% from the measured ones, and within 25% four times in five, though small ones can be far off."}, "notes": ["The gradients are for atoms at rest. Vzz is the tensor's principal value of largest size. A coupling is the size of eQVzz/h, for the isotope's tabulated quadrupole moment Q (Stone, IAEA, INDC(NDS)-0833, 2021). A site's number counts its element's sites in the structure's order."], "caution": "The crystal's structure or ground state is in some doubt; see the notes after the results.", "values": {"sites": {"As": {"Vzz_1e21_V_per_m2": 0.23, "asymmetry": 0.0, "Vzz_axis": "along c", "isotope": "75As", "quadrupole_coupling_size_MHz": 1.75, "highest_NQR_line_MHz": 0.876}, "Se1": {"Vzz_1e21_V_per_m2": 9.35, "asymmetry": 0.0}, "Se2": {"Vzz_1e21_V_per_m2": -5.69, "asymmetry": 0.0}}}, "structure": {"cell": {"a": 3.772, "c": 28.113}, "sites": [["As", "6c", 0, 0, 0.3956], ["Se", "3a", 0, 0, 0], ["Se", "6c", 0, 0, 0.2193]], "relaxed_in": "r²SCAN+rVV10", "starting_structure": "a calculated one from the Open Quantum Materials Database"}, "ground_state": {"method": "r²SCAN+rVV10", "program": "dft", "energy_above_hull_meV_per_atom": 36, "magnetic_order": "none"}, "notes_on_the_results": {"notes": ["By Löwdin's projections, As's p orbital along the axis of Vzz holds 0.91 electrons, and the two across it 0.91 each on average. These counts move charge from anions to cations, so they compare only between sites with like neighbours, and to about 0.03 electron. In our tests an imbalance of under 0.2 electron followed the gradient poorly.", "The remaining notes are on the crystal's structure and ground state.", "The crystal lies 36 meV per atom above another structure of this formula, a measured one (COD 9011471) in space group P2_1/c.", "At its size, the gap in r²SCAN+rVV10 is typically 20 to 40% too narrow, by our tests, and can be under half the real one."]}, "run_times": {"this_property": ["r²SCAN+rVV10 single point with electric field gradients (5 atoms, 432 k-points): 7 s on 4 vCPUs (AMD EPYC).", "r²SCAN+rVV10 single point (5 atoms, 432 k-points): 9 s on 4 vCPUs (AMD EPYC).", "Together these used 64 vCPU-seconds."]}}